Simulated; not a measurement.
{"material": "A free film of non-polar orthorhombic (Pbcn) Hf0.5Zr0.5O2 with (100) faces, 6 layers of cations thick, at +1.5% biaxial strain, bare", "series": ["A free film of non-polar orthorhombic (Pbcn) Hf0.5Zr0.5O2 with (100) faces, 6 layers of cations thick, bare. What changes is the strain.", "A free film of Hf0.5Zr0.5O2 with faces that come from the fluorite cube's {100}, 6 layers of cations thick, at +1.5% biaxial strain, bare. What changes is the phase and its face.", "A free film of a compound in the phase non-polar orthorhombic (Pbcn) with (100) faces, 6 layers of cations thick, at +1.5% biaxial strain, bare. What changes is the compound."], "method": "Plane-wave PAW DFT in VASP 6.6.1, with static nuclei and a 600 eV cutoff, on a neutral periodic film of Hf6Zr6O24 with 14 Å of vacuum and a dipole correction. It was cut from the crystal's r²SCAN+rVV10 structure (indexed on a cell of 4.949, 5.694 and 5.209 Å at 90.0°, 90.0° and 90.0°), with a face of 5.287 × 5.780 Å at 90.0°. Hf and Zr fill alternate planes, which cross the film. Energies are on a 2×2 k-mesh that is shifted off Γ. Levels are on a 2×2 one with Γ, which can miss a band's edge, and so are HSE06's energies, as differences from r²SCAN+rVV10's. One-shot HSE06 is HSE06's energy and levels on r²SCAN+rVV10's orbitals, without self-consistency. There is no vibrational energy, substrate or electrode. The learned potential PET-MAD, with an electrostatic term of ours, relaxed 192 arrangements of a face on 1 cut between the layers of cations, with the inside held, and then 10 whole films. It also relaxed 24 starts made from the forms that like films take at another thickness or strain, in a smaller cell or in a like compound, or from its own with Hf and Zr exchanged. With steps from PET-MAD, r²SCAN+rVV10 relaxed 5 structures, and this is the lowest that keeps the phase. The others ended +0.13, +0.13, -1.02 and -1.09 eV from it. No larger cell was searched, and no other phase unless this film or a like one fell into it. Every atom was free, with no symmetry. The other functionals' values are single points on that structure and on its crystal's. By our own marks, a film keeps its phase if at most a twentieth of its middle layers' bonds break, as few are new, and as vectors they lie within 0.35 Å of the crystal's on average. A bond that moves by over 1.2 Å counts as broken.", "known_errors": ["r²SCAN+rVV10's bare surface energies, as means over Wulff shapes, against 17 measured on oxides, nearly all by calorimetry on powders: 28% off on average (our mark is 25%), and 7 are too large in size; the changes between them are 79% off (mark 50%), and 37 of 49 go the right way. This missed our marks. The measurements disagree too: monoclinic ZrO2 has 3.45 J/m² by its heat of solution (Radha et al., 2009), and 1.93 by that of adsorbing water (Drazin and Castro, 2015).", "r²SCAN+rVV10's shifts of the outer atoms, against 18 from diffraction on TiO2, Al2O3, MgO and ZnO: 64% off on average (our mark is 40%), and 12 are too large in size; 16 of 18 have the right sign. This missed our marks.", "The crystals' ionisation energies in HSE06, one-shot or self-consistent, against 9 from photoemission on oxides and GaN: 7% off on average (our mark is 10%), and 3 are too large in size; the changes between them are 71% off (mark 50%), and 24 of 27 go the right way. This missed our marks.", "A search with twice the effort, from another seed, found a lower form, by over 0.02 J/m², in 0 of 40 bare films that keep their phase. The largest gain was 0.00 J/m², or 0% of their mean surface energy.", "The records give the forms so found, but a film with no such start may have missed as much.", "In PBEsol, Quantum ESPRESSO's energies for each area differ from VASP's by 1.1% on average, in 82 of our bare films.", "On average over the 306 of our bare Hf0.5Zr0.5O2 films that had both, one-shot HSE06 differs from self-consistent HSE06 by 0.2% in the energy for each area, +0.05 eV (+0.6%) in the ionisation energy and +0.13 eV (+2.4%) in the gap."], "doubts": ["Some of these results are doubtful; see the notes after them."], "thickness_at_the_crystal's_density_nm": 1.46, "r²SCAN+rVV10_phase": "Of the 36 bonds that its middle has as cut, it has broken 0, and it has made 0 new. As vectors they lie 0.03 Å from the crystal's. The coordination there is 5.9. So it keeps its phase. It is only metastable, as another film that was found lies 1.09 eV a cell (91 meV per cation) lower in r²SCAN+rVV10, at the same lattice. Of the 36 bonds that that one's middle has as cut, it has broken 21, and it has made 9 new. As vectors they lie 1.53 Å from the crystal's. The coordination there is 5.9. So it has left its phase, as it was cut. Of the compound's crystals that we calculated, each turned and strained to fit, the nearest to its middle is monoclinic (P2₁/c), with the atoms a root-mean-square 0.56 Å off, and the next is polar orthorhombic (Pca2₁), at 0.99 Å. That is no close fit.", "energies": {"about": "The film's energy over that of its crystal under the same strain, for the area of its two faces, so it's their mean.", "surface_energy_J_per_m2": {"r²SCAN+rVV10": 2.122, "r²SCAN": 1.902, "PBEsol": 1.727, "LDA": 1.918, "one-shot HSE06": 1.751, "HSE06": 1.745, "spread_as_percent_of_the_main_value": 19}, "the_compound's_usual_phase": "monoclinic (P2₁/c)", "the_film's_energy_over_that_phase's_crystal_meV_per_cation": {"r²SCAN+rVV10": 813.8, "r²SCAN": 714.6, "PBEsol": 702.8, "LDA": 822.2, "one-shot HSE06": 642.0, "HSE06": 642.2}, "its_own_crystal's_part_of_that_meV_per_cation": {"r²SCAN+rVV10": 139.4, "r²SCAN": 110.1, "PBEsol": 153.8, "LDA": 212.4, "one-shot HSE06": 85.5, "HSE06": 87.5}}, "r²SCAN+rVV10_stress": {"about": "The film's stress beyond its crystal's, as the mean of its two faces. It's positive where a face would shrink, and x is along the cell's first axis.", "surface_stress_N_per_m": {"xx": -4.1, "yy": -1.15, "xy": -0.1}, "the_crystal's_own_GPa": {"xx": 2.75, "yy": 1.76, "xy": 0.0}}, "levels_eV": {"the_top's_vacuum_over_the_bottom's": {"r²SCAN+rVV10": 0.0, "r²SCAN": 0.0, "PBEsol": 0.0, "LDA": 0.0, "HSE06": 0.0}, "about_the_edges": "Against the vacuum beside each face. The film's own edges are its last filled and first empty levels, wherever in the film they lie. The crystal's edges are those of the bulk, placed by the mean potential at the middle layers' cations, so they leave out surface states and confinement.", "the_film's_own_edges": {"r²SCAN+rVV10": {"top": {"ionisation_energy": 7.69, "electron_affinity": 3.01}, "bottom": {"ionisation_energy": 7.69, "electron_affinity": 3.01}, "gap": 4.67}, "one-shot HSE06": {"top": {"ionisation_energy": 8.44, "electron_affinity": 2.59}, "bottom": {"ionisation_energy": 8.44, "electron_affinity": 2.59}, "gap": 5.85}, "HSE06": {"top": {"ionisation_energy": 8.43, "electron_affinity": 2.7}, "bottom": {"ionisation_energy": 8.43, "electron_affinity": 2.7}, "gap": 5.73}}, "the_crystal's_edges": {"r²SCAN+rVV10": {"top": {"ionisation_energy": 7.98, "electron_affinity": 3.03}, "bottom": {"ionisation_energy": 7.98, "electron_affinity": 3.03}, "gap": 4.96}, "one-shot HSE06": {"top": {"ionisation_energy": 8.72, "electron_affinity": 2.57}, "bottom": {"ionisation_energy": 8.72, "electron_affinity": 2.57}, "gap": 6.15}, "HSE06": {"top": {"ionisation_energy": 8.72, "electron_affinity": 2.68}, "bottom": {"ionisation_energy": 8.72, "electron_affinity": 2.68}, "gap": 6.04}}}, "r²SCAN+rVV10_structure": {"about": "Coordinations are Hoppe's effective ones, with their weighted bond lengths. An anion's charge is Bader's, with its hydrogens'. A face's anions are those down to 1.2 Å under its outer layer of cations.", "space_group_within_0.05_A": "Pc", "its_cut_leaves_two_like_faces": true, "the_crystal": {"coordination": 5.9, "bond_A": 2.094, "bader_charge_e": 2.68, "anions": ["8 O on 3 cations at 2.10 Å, -1.34 e"]}, "layers_of_cations_from_the_top": {"coordination": [4.6, 5.9, 5.9, 5.9, 5.9, 4.6], "bond_A": [2.016, 2.092, 2.094, 2.094, 2.092, 2.016], "bader_charge_e": [2.56, 2.68, 2.68, 2.68, 2.68, 2.56]}, "spacings_between_them_A": [2.42, 2.435, 2.431, 2.435, 2.42], "their_changes_from_the_crystal's_percent": [-0.6, 0.0, -0.1, 0.0, -0.6], "each_face's_anions_and_any_foreign_ones_inside": {"top": ["2 O on 2 cations at 1.96 Å, -1.22 e", "1 O on 3 cations at 2.08 Å, -1.32 e"], "bottom": ["2 O on 2 cations at 1.96 Å, -1.22 e", "1 O on 3 cations at 2.08 Å, -1.32 e"]}, "cell_A": [[5.287, 0.0, 0.0], [0.0, 5.78, 0.0], [0.0, 0.0, 28.3]], "fractional_positions": {"O": "0.0791 0.5897 0.7524; 0.5737 0.4102 0.7520; 0.9263 0.3925 0.6741; 0.4257 0.6055 0.6721; 0.4205 0.0995 0.6704; 0.9232 0.8971 0.6695; 0.5706 0.8912 0.5904; 0.0745 0.1087 0.5899; 0.0753 0.6097 0.5819; 0.5729 0.3877 0.5812; 0.9190 0.3913 0.5043; 0.4155 0.6072 0.5038; 0.4155 0.1072 0.4962; 0.9190 0.8912 0.4957; 0.5729 0.8876 0.4188; 0.0753 0.1097 0.4181; 0.0745 0.6086 0.4101; 0.5707 0.3911 0.4096; 0.9233 0.3970 0.3305; 0.4206 0.5994 0.3297; 0.4258 0.1054 0.3279; 0.9263 0.8924 0.3260; 0.5738 0.9099 0.2480; 0.0791 0.0894 0.2476", "Zr": "0.7782 0.6403 0.7162; 0.7414 0.1702 0.6292; 0.7453 0.6766 0.5430; 0.7453 0.1766 0.4570; 0.7415 0.6700 0.3708; 0.7783 0.1401 0.2838", "Hf": "0.2779 0.3654 0.7128; 0.2398 0.8340 0.6288; 0.2457 0.3287 0.5429; 0.2457 0.8286 0.4571; 0.2398 0.3339 0.3711; 0.2780 0.8652 0.2872"}}, "notes_on_the_results": {"doubts": ["Any faces with which it leaves its phase are passed over, so its faces needn't be those that it has at other thicknesses.", "No barrier towards the lower film was calculated, so this one may only rest on a shoulder on the way there."]}, "run_times": ["a crystal's r²SCAN+rVV10 relaxation in VASP, with steps from PET-MAD, 6 runs (12 to 24 atoms): 246 to 776 s each on 16 vCPUs (AMD EPYC, Intel Xeon).", "a search of the faces with the learned potential PET-MAD, 2 runs (36 atoms): 103 to 147 s each on 16 vCPUs (AMD EPYC).", "a film's r²SCAN+rVV10 relaxation in VASP, with steps from PET-MAD, 5 runs (36 atoms): 646 to 1,185 s each on 16 vCPUs (AMD EPYC, Intel Xeon).", "relaxations with the learned potential PET-MAD, 4 runs (36 atoms): 50 to 63 s each on 8 vCPUs (AMD EPYC, Intel Xeon).", "a film's single points in VASP, in r²SCAN+rVV10, r²SCAN, PBEsol and the LDA, with Bader's charges by critic2 (36 atoms): 625 s on 16 vCPUs (AMD EPYC).", "a film's one-shot HSE06 single point in VASP, after one in r²SCAN+rVV10 (36 atoms): 392 s on 16 vCPUs (AMD EPYC).", "a film's HSE06 single point in VASP, after one in r²SCAN+rVV10 (36 atoms): 2,343 s on 32 vCPUs (AMD EPYC).", "a crystal's single points in VASP, in r²SCAN+rVV10, r²SCAN, PBEsol and the LDA, with Bader's charges by critic2, 2 runs (12 atoms): 172 to 195 s each on 8 vCPUs (AMD EPYC, Intel Xeon).", "a crystal's one-shot HSE06 single point in VASP, after one in r²SCAN+rVV10, 4 runs (12 atoms): 107 to 210 s each on 8 vCPUs (AMD EPYC, Intel Xeon).", "a crystal's HSE06 single point in VASP, after one in r²SCAN+rVV10, 2 runs (12 atoms): 715 to 754 s each on 16 vCPUs (AMD EPYC).", "a crystal's single points in VASP, in r²SCAN+rVV10, r²SCAN, PBEsol and the LDA, with Bader's charges by critic2, 2 runs (12 atoms): 199 to 322 s each on 16 vCPUs (AMD EPYC, Intel Xeon).", "a crystal's HSE06 single point in VASP, after one in r²SCAN+rVV10, 2 runs (12 atoms): 631 to 929 s each on 32 vCPUs (AMD EPYC, Intel Xeon)."]}